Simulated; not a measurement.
{"formula": "CoRuRh6", "space_group": "P4/mmm", "property": "electric field gradients and quadrupole couplings", "method": {"name": "r²SCAN", "program": "dft", "known_error": "In our tests on 74 crystals, none a known magnet or with a U, 83 quadrupole couplings lay typically 10% from the measured ones, but small ones can be far off, and in four salts with nearly degenerate d orbitals Fe's Mössbauer splittings were mostly 1.6 to 3 times too large."}, "notes": ["The gradients are for atoms at rest. Vzz is the tensor's principal value of largest size. A coupling is the size of eQVzz/h, for the isotope's tabulated quadrupole moment Q (Stone, IAEA, INDC(NDS)-0833, 2021). A site's number counts its element's sites in the structure's order.", "The gradients are those of the magnetic state, whose order, uneven filling of the orbitals or slight distortion can give a site a gradient or an asymmetry that the structure's symmetry forbids. Where it makes a site's atoms differ, the largest is given. An NQR line leaves out the hyperfine field of that order, which would split it.", "The remaining notes are on the crystal's structure and ground state.", "r²SCAN puts the magnetic metals Cr, Fe and Co too low in energy beside many of their compounds, so one that has been made can seem unstable, most of all where that element is among its competing phases.", "A non-collinear magnetic order, of which none was calculated, may be lower.", "r²SCAN can give a metal moments that are too large, or that the real one lacks, and can choose the wrong order."], "caution": "Some of these results are doubtful; see the notes after them.", "values": {"sites": {"Co": {"Vzz_1e21_V_per_m2": 5.04, "asymmetry": 0.0, "Vzz_axis": "along c", "isotope": "59Co", "quadrupole_coupling_size_MHz": 51.2, "highest_NQR_line_MHz": 11.0}, "Ru": {"Vzz_1e21_V_per_m2": 0.55, "asymmetry": 0.0, "isotope": "101Ru", "quadrupole_coupling_size_MHz": 6.1, "highest_NQR_line_MHz": 1.83}, "Rh1": {"Vzz_1e21_V_per_m2": 3.34, "asymmetry": 0.75}, "Rh2": {"Vzz_1e21_V_per_m2": -1.57, "asymmetry": 0.1}}}, "structure": {"cell": {"a": 5.35, "c": 3.757}, "sites": [["Co", "1a", 0, 0, 0], ["Ru", "1c", 0.5, 0.5, 0], ["Rh", "2f", 0, 0.5, 0], ["Rh", "4k", 0.2498, 0.2498, 0.5]], "relaxed_in": "r²SCAN", "starting_structure": "a calculated one from the Alexandria database"}, "ground_state": {"method": "r²SCAN", "program": "dft", "energy_above_hull_meV_per_atom": 27, "magnetic_order": "antiferromagnetic"}, "notes_on_the_results": {"notes": ["By Löwdin's projections, Co's d orbitals hold 7.56 electrons, and dxy + dx²−y² − (dxz + dyz)/2 − dz² is +0.19, with z along the axis of Vzz. These counts move charge from anions to cations, so they compare only between sites with like neighbours, and to about 0.03 electron. A positive imbalance makes Vzz more positive, but uneven p orbitals, which aren't counted, often outweigh it.", "At Ru, Rh1 and Rh2, a coarser mesh of k-points may change the gradient by up to a quarter, or by 0.04 × 10²¹ V/m² where it is small."]}, "run_times": {"this_property": ["r²SCAN single point with electric field gradients, 2 runs (16 atoms, spin-polarised): 25 s (400 k-points) and 50 s (882 k-points) on 16 vCPUs (AMD EPYC).", "r²SCAN single point (16 atoms, 512 k-points, spin-polarised): 40 s on 16 vCPUs (AMD EPYC).", "Together these used 31 vCPU-minutes."]}}